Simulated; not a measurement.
{"formula": "Ba2YGaTe5", "space_group": "Cmc2_1", "property": "Pockels effect", "method": {"name": "r²SCAN perturbation theory for χ⁽²⁾, the Raman tensors and the Born charges, and r²SCAN+rVV10 finite displacements for the vibrations at Γ, in a clamped cell at 0 K and at low optical frequency", "program": "The DFT code, with our own scripts for combining those by Veithen, Gonze and Ghosez's formula", "known_error": "The error of these figures isn't known, since our tests against measurement counted no such run."}, "notes": ["The values leave out spin–orbit coupling.", "The remaining notes are on the crystal's structure and ground state.", "Without spin–orbit coupling, a narrow gap in r²SCAN+rVV10 of a compound of Sb, Te, Hg or Tl can be too wide as well as too narrow.", "With spin–orbit coupling a gap in r²SCAN+rVV10 is usually too narrow, so it needn't be nearer the real one than the gap without."], "structure": {"cell": {"a": 4.467, "b": 20.16, "c": 14.149}, "sites": [["Ba", "4a", 0, 0.1215, 0], ["Ba", "4a", 0, 0.1268, 0.3612], ["Y", "4a", 0, 0.204, 0.6625], ["Ga", "4a", 0, 0.4405, 0.2609], ["Te", "4a", 0, 0.0439, 0.653], ["Te", "4a", 0, 0.2969, 0.0175], ["Te", "4a", 0, 0.3126, 0.3168], ["Te", "4a", 0, 0.3518, 0.6795], ["Te", "4a", 0, 0.4984, 0.9207]], "relaxed_in": "r²SCAN+rVV10", "starting_structure": "a measured one from the Crystallography Open Database"}, "values": {"largest_r_pm_per_V": null, "largest_n3r_pm_per_V": null, "largest_n3r_over_the_permittivity_along_the_field_pm_per_V": null}, "ground_state": {"method": "r²SCAN+rVV10", "program": "dft", "energy_above_hull_meV_per_atom": 0, "magnetic_order": "none"}, "notes_on_the_results": {"notes": ["This run failed a check, so its figures are only in these notes, as calculated, and aren't given as values. In r²SCAN+rVV10 the least direct gap is only 0.70 eV, just under our limit of 0.7 eV, below which a response of third order depends strongly on the gap, and may not be converged.", "The electrons' response keeps r²SCAN's own gap, which is about 0.7 eV on its k-mesh, though a mesh can miss the band edges. The cell is clamped, as above its acoustic resonances, so the part that a piezoelectric strain adds is left out.", "r in pm/V, with its electrons' and its ions' parts in brackets, and x, y and z along a, b and c: r₁₃ = +5.62 (+5.72, −0.09), r₅₁ = +4.79 (+6.13, −1.34), r₂₃ = −2.90 (−2.12, −0.78), r₄₂ = −1.85 (−1.97, +0.12), r₃₃ = −1.18 (−0.15, −1.03), and symmetry gives the rest.", "The largest coefficient for any polarisation of the light and direction of the field is 5.73 pm/V, for light polarised at θ = 66° from z and φ = 0° from x, and a field at θ = 39° from z and φ = 0° from x. The clamped permittivity along that field is 14.4.", "Of that coefficient, taken as positive, the electrons give +6.55 pm/V and the ions −0.82. The ions' largest parts come from the vibrations at 151 cm⁻¹ (−0.78 pm/V, with its kinetic energy 64% on Ga and 35% on Te) and 22 cm⁻¹ (−0.62 pm/V, with 63% on Te and 25% on Ba).", "The electrons' refractive index n at low frequency is 2.846 for light polarised along a, 2.653 along b and 2.749 along c. A field E changes the refractive index n by −n³rE/2.", "The product n³r reaches 130 pm/V, for light polarised at θ = 72° from z and φ = 0° from x, and a field at θ = 29° from z and φ = 0° from x. There n is 2.837 and r is 5.71 pm/V, of which the electrons give +6.24 pm/V and the ions −0.53. The ions' largest parts come from the vibrations at 22 cm⁻¹ (−0.68 pm/V, with its kinetic energy 63% on Te and 25% on Ba) and 151 cm⁻¹ (−0.46 pm/V, with 64% on Ga and 35% on Te).", "The ratio of n³r to the clamped permittivity along the field reaches 9.06 pm/V, for about the same light and field as n³r. That permittivity is 14.4."]}, "run_times": {"this_property": ["r²SCAN DFPT Raman tensors and χ⁽²⁾ with their ground state (18 atoms, 50 k-points, 300-point k-mesh for the density and further k-points of its own for the field's response): 31 min on 16 vCPUs (AMD EPYC).", "r²SCAN+rVV10 finite-difference Γ-point phonons with their ground state (18 atoms, 81 k-points): 27 s on one H100 GPU.", "r²SCAN DFPT permittivity and Born charges with their ground state (18 atoms, 81 k-points, further k-points of its own for the field's response): 3.2 min on 16 vCPUs (AMD EPYC).", "Together these used 9.1 vCPU-hours and 27 s of an H100."]}}